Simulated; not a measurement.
{"material": "amorphous SiO₂/largely crystalline HfO₂ with an oxide layer of 50% Nd and 50% Sc", "family": "dipole layers between amorphous silica and largely crystalline hafnia", "design": {"dopant": "Sc", "codopant": "Nd", "share": 50}, "added_cations_1e14_per_cm2": {"Nd": 3.63, "Sc": 3.63}, "method": "Learned potentials made this structure. NEP89 quenched the two films, and PET-MAD relaxed them, and then, with every mass set to 25 u, melted the middle of the stack at 5000 K, held it at 3200 K for 4.5 ps, cooled it to 1400 K in 9 ps and then to 100 K, and relaxed it. r²SCAN in our DFT code at 500 eV (PAW, Γ point, dipole correction) then relaxed it for up to 12 steps, towards 0.12 eV/Å. Atoms tagged 0 stayed where the potentials put them, and those tagged 2 moved as one body. The undoped stacks' and crystalline oxides' values were calculated beforehand in our DFT code, with the same PAW files. A threshold shift is the vacuum step of a blank, which is the same stack with a layer of HfO₂, less this stack's. The learned potential is poor for open 4f shells, so it melted La in place of Nd, and only the DFT relaxation tells the two apart. There Nd is trivalent, with its 4f electrons held in the core, so their levels are left out of the gap.", "check_against_measurements": "This method missed its check: for six elements, differences between mean shifts were 0.32 V off, where 0.25 was allowed and predicting no change gives 0.44. That supports a large change's direction, and not its size. The other quantities are unchecked. No measured shift was compared for Nd. Measured with Sc alone, in other stacks: −0.05 V for a whole film of its oxide, with fixed charge taken out (Adachi et al., ECS Transactions 11(4), 157, 2007).", "limits": "There is no silicon channel, gate metal or fixed charge, and the layer was put at the interface by hand. The potentials have no explicit long-range electrostatics. PET-MAD's energies favour large dipoles more than r²SCAN's do, so it probably exaggerates differences between layers. The slab's free faces can set its gap. The melt's height is fixed by an assumed volume for each oxide, which the added thickness mostly repeats.", "note": "This is one small glass. Its step scatters from glass to glass by 0.6 to 1.2 V, depending on the layer, so only the mean of many is a prediction. A state's shares are as our DFT code divides it among the atoms, and another division would give other shares.", "caution": "Some of these results are doubtful; see the notes after them.", "zero_of_the_shifts": "The blank only adds HfO₂ to HfO₂, which should shift nothing, yet its vacuum step lies 0.26 ± 0.05 V from that of the stack with no layer, for an unknown cause. So the zero of these shifts is unsure by about that much, and those from the blank were mostly more negative than the measured ones.", "threshold_shift_of_all_cells_V": {"mean": -0.433, "standard_error": 0.063, "cells": 128, "mean_from_the_stack_with_no_layer": -0.168}, "r2SCAN": {"vacuum_step_hafnia_less_silica_eV": -1.179, "slab_gap_eV": 3.768, "highest_filled_state_shares": {"Si": 0.0, "O": 0.96, "Hf": 0.03, "Nd": 0.0, "Sc": 0.01}, "lowest_empty_state_shares": {"Si": 0.02, "O": 0.23, "Hf": 0.01, "Nd": 0.05, "Sc": 0.68}, "threshold_shift_V": -0.913, "largest_force_left_eV_per_angstrom": 0.083, "dopants": {"Nd": {"effective_coordination_number": 5.33, "oxygen_bond_angstrom": 2.403, "share_of_its_oxygens_on_Si": 0.52, "share_of_its_oxygens_on_Hf": 0.52}, "Sc": {"effective_coordination_number": 4.3, "oxygen_bond_angstrom": 2.044, "share_of_its_oxygens_on_Si": 0.59, "share_of_its_oxygens_on_Hf": 0.41}}, "Si_O_Si_bridges": 40, "oxygens_on_one_Si": 16, "O_O_bonds": 0}, "structure_from_the_learned_potentials": {"cell_angstrom": [10.5, 10.5, 29.0], "elements": "Si O Si Si Si O O O O Si O O Si O O O O O Si O O Si O O Si Si O Si O Si O O O O Si O O Si O Si O O O Si Si O Si Si Si O Si O O O Si O O O O O O O O Si O O O O O Si O O O Hf Hf Hf Hf Hf Hf O Hf O Hf O O O O O Hf Hf O O O O Hf O O O Hf O O O O O Hf O O O O Hf Hf Hf Hf O O O O O O O O Hf O Hf O O O Hf O O O O Hf O O O O Hf O Hf O O Hf O O Nd O Sc Sc O O O O Sc O Nd Nd O O Sc O Nd O O", "tags": "11110110001110111110001100100110001001000111100100111100011001000011011112122121111121212221122221111212121121221211221111211221112211222222122211111111111111111111", "positions_angstrom": [[1.056, 4.428, 15.034], [8.815, 0.031, 12.223], [7.976, 9.183, 11.876], [2.122, 6.86, 9.253], [8.864, 7.868, 6.339], [0.556, 0.24, 13.623], [1.212, 5.533, 8.983], [5.533, 2.681, 6.676], [7.373, 4.471, 6.036], [2.384, 2.802, 8.892], [4.303, 7.979, 12.018], [9.996, 4.416, 10.527], [6.51, 5.3, 14.823], [10.433, 10.126, 8.567], [4.577, 10.174, 10.554], [8.645, 1.508, 9.626], [8.086, 8.935, 10.266], [3.402, 1.826, 9.706], [8.155, 7.521, 9.434], [9.747, 3.645, 5.387], [7.304, 3.575, 8.48], [9.928, 2.061, 5.768], [7.027, 4.808, 13.317], [1.94, 7.979, 13.299], [4.35, 5.27, 8.796], [6.373, 3.944, 7.187], [2.027, 7.241, 10.82], [0.784, 9.171, 7.555], [3.167, 4.187, 8.677], [3.065, 4.104, 12.821], [1.905, 3.773, 11.71], [6.188, 0.344, 5.658], [8.029, 0.079, 7.503], [1.421, 7.861, 8.241], [0.557, 3.27, 11.017], [2.064, 2.247, 7.429], [4.922, 0.519, 8.01], [9.781, 1.008, 13.072], [10.311, 8.581, 6.418], [8.949, 4.845, 6.169], [3.718, 6.763, 8.876], [3.264, 5.718, 12.658], [8.428, 7.907, 12.732], [10.121, 5.35, 9.139], [4.736, 0.948, 9.56], [1.906, 10.106, 6.872], [2.13, 1.106, 6.295], [7.42, 2.579, 9.791], [5.07, 1.144, 6.51], [5.334, 5.141, 7.528], [4.792, 9.538, 12.017], [6.407, 9.515, 12.376], [6.058, 1.748, 10.008], [9.584, 6.777, 9.651], [7.746, 10.481, 5.897], [3.649, 1.097, 5.712], [9.071, 6.394, 5.664], [4.965, 4.848, 10.221], [10.203, 2.324, 12.049], [9.815, 1.931, 7.397], [0.899, 1.515, 5.297], [4.052, 10.258, 13.273], [9.45, 4.824, 7.726], [9.256, 0.728, 8.335], [8.181, 7.773, 7.824], [7.981, 8.925, 5.457], [4.384, 3.218, 12.881], [7.616, 3.479, 11.145], [8.751, 1.072, 5.18], [2.863, 7.218, 12.206], [7.048, 6.558, 10.063], [0.977, 2.592, 9.64], [3.179, 0.414, 18.242], [7.055, 9.233, 23.391], [2.03, 9.601, 14.551], [8.805, 6.649, 22.292], [5.303, 1.397, 22.289], [3.541, 5.831, 19.464], [5.303, 6.646, 22.293], [2.654, 0.896, 15.329], [4.33, 9.357, 17.591], [4.008, 5.267, 17.54], [7.084, 4.262, 19.978], [0.614, 8.794, 15.724], [1.802, 0.028, 23.76], [0.255, 0.669, 17.231], [0.058, 5.24, 21.813], [2.425, 3.945, 19.54], [0.054, 9.235, 23.392], [1.803, 6.647, 22.296], [0.05, 10.489, 21.808], [1.87, 1.344, 20.246], [10.451, 5.514, 18.395], [3.552, 10.484, 21.805], [0.054, 3.983, 23.394], [7.055, 2.51, 22.002], [1.801, 2.834, 23.817], [8.242, 0.39, 17.697], [5.448, 3.912, 17.525], [7.713, 6.279, 15.287], [8.591, 6.778, 20.208], [8.805, 8.084, 23.819], [8.836, 1.026, 20.194], [5.303, 0.025, 23.762], [6.857, 7.397, 18.739], [0.055, 7.766, 22.001], [3.317, 7.571, 18.2], [6.948, 5.305, 18.285], [8.802, 0.026, 23.766], [9.547, 9.478, 16.93], [8.805, 1.398, 22.291], [3.554, 9.233, 23.39], [10.28, 7.262, 19.319], [1.804, 8.087, 23.82], [5.379, 6.595, 20.092], [6.099, 9.363, 19.017], [7.056, 10.483, 21.806], [3.553, 7.759, 22.004], [0.236, 2.559, 18.716], [0.193, 9.197, 18.913], [1.627, 6.466, 20.163], [7.03, 0.615, 19.37], [0.053, 2.517, 21.999], [3.6, 2.169, 19.466], [8.475, 9.056, 15.338], [7.055, 7.76, 22.002], [8.801, 5.275, 23.763], [0.186, 0.616, 19.494], [8.752, 7.861, 17.919], [5.12, 6.149, 14.912], [5.304, 2.833, 23.816], [3.55, 5.232, 21.81], [0.412, 4.269, 19.82], [3.936, 2.599, 17.373], [7.051, 5.234, 21.808], [3.553, 2.51, 22.002], [5.302, 5.275, 23.766], [3.552, 3.982, 23.393], [8.805, 2.834, 23.819], [1.801, 1.399, 22.288], [4.973, 3.918, 19.602], [5.304, 8.084, 23.816], [7.054, 3.981, 23.391], [1.804, 5.276, 23.772], [5.292, 1.339, 20.168], [4.679, 1.655, 14.673], [6.319, 3.855, 15.665], [8.714, 3.638, 13.02], [1.931, 1.751, 16.893], [5.409, 10.396, 16.169], [0.703, 3.284, 16.138], [5.788, 7.721, 17.129], [8.857, 1.946, 14.076], [6.446, 5.192, 11.3], [1.519, 5.887, 15.582], [9.076, 2.6, 17.124], [6.302, 8.468, 14.99], [8.925, 3.813, 20.061], [3.466, 8.638, 15.76], [3.364, 6.664, 16.239], [6.937, 2.604, 18.481], [9.798, 7.193, 14.433], [10.22, 4.668, 14.044], [2.343, 3.784, 14.259]]}, "structure_after_r2SCAN": {"cell_angstrom": [10.5, 10.5, 29.0], "elements": "Si O Si Si Si O O O O Si O O Si O O O O O Si O O Si O O Si Si O Si O Si O O O O Si O O Si O Si O O O Si Si O Si Si Si O Si O O O Si O O O O O O O O Si O O O O O Si O O O Hf Hf Hf Hf Hf Hf O Hf O Hf O O O O O Hf Hf O O O O Hf O O O Hf O O O O O Hf O O O O Hf Hf Hf Hf O O O O O O O O Hf O Hf O O O Hf O O O O Hf O O O O Hf O Hf O O Hf O O Nd O Sc Sc O O O O Sc O Nd Nd O O Sc O Nd O O", "tags": "11110110001110111110001100100110001001000111100100111100011001000011011112122121111121212221122221111212121121221211221111211221112211222222122211111111111111111111", "positions_angstrom": [[0.991, 4.756, 14.878], [8.669, 0.288, 12.167], [8.043, 9.327, 11.795], [2.131, 6.881, 9.252], [8.864, 7.868, 6.339], [0.436, 0.367, 13.54], [1.209, 5.557, 9.013], [5.533, 2.681, 6.676], [7.373, 4.471, 6.036], [2.384, 2.802, 8.892], [4.279, 8.102, 12.049], [9.994, 4.486, 10.539], [6.622, 5.599, 14.702], [10.433, 10.126, 8.567], [4.627, 10.174, 10.503], [8.644, 1.531, 9.616], [8.103, 9.067, 10.179], [3.393, 1.818, 9.708], [8.155, 7.603, 9.436], [9.747, 3.645, 5.387], [7.304, 3.575, 8.48], [9.928, 2.061, 5.768], [7.127, 5.072, 13.213], [1.89, 8.207, 13.224], [4.35, 5.27, 8.796], [6.373, 3.944, 7.187], [2.023, 7.371, 10.78], [0.784, 9.171, 7.555], [3.167, 4.187, 8.677], [3.058, 4.284, 12.791], [1.957, 3.866, 11.648], [6.188, 0.344, 5.658], [8.029, 0.079, 7.503], [1.421, 7.861, 8.241], [0.591, 3.36, 10.996], [2.064, 2.247, 7.429], [4.922, 0.519, 8.01], [9.688, 1.192, 13.034], [10.311, 8.581, 6.418], [8.949, 4.845, 6.169], [3.718, 6.763, 8.876], [3.185, 5.895, 12.65], [8.707, 8.092, 12.536], [10.11, 5.4, 9.132], [4.746, 0.969, 9.548], [1.906, 10.106, 6.872], [2.13, 1.106, 6.295], [7.42, 2.599, 9.793], [5.07, 1.144, 6.51], [5.334, 5.141, 7.528], [4.851, 9.624, 11.99], [6.46, 9.462, 12.342], [6.048, 1.787, 10.016], [9.567, 6.82, 9.652], [7.746, 10.481, 5.897], [3.649, 1.097, 5.712], [9.071, 6.394, 5.664], [4.947, 4.851, 10.219], [10.215, 2.458, 12.031], [9.815, 1.931, 7.397], [0.899, 1.515, 5.297], [4.183, 10.466, 13.198], [9.45, 4.824, 7.726], [9.256, 0.728, 8.335], [8.181, 7.773, 7.824], [7.981, 8.925, 5.457], [4.416, 3.471, 12.897], [7.601, 3.544, 11.116], [8.751, 1.072, 5.18], [2.818, 7.389, 12.182], [7.023, 6.677, 10.077], [0.971, 2.636, 9.635], [3.129, 0.816, 17.99], [6.936, 9.71, 23.119], [1.968, 9.838, 14.452], [8.686, 7.126, 22.02], [5.184, 1.874, 22.017], [3.42, 6.216, 19.232], [5.184, 7.124, 22.021], [2.553, 1.185, 15.106], [4.279, 9.693, 17.435], [3.925, 5.633, 17.322], [6.987, 4.597, 19.784], [0.595, 9.046, 15.647], [1.683, 0.505, 23.488], [0.177, 1.062, 16.936], [-0.061, 5.717, 21.541], [2.291, 4.328, 19.22], [-0.064, 9.713, 23.12], [1.684, 7.124, 22.024], [-0.068, 10.967, 21.536], [1.729, 1.809, 19.951], [10.301, 5.945, 18.158], [3.433, 10.962, 21.533], [-0.064, 4.461, 23.122], [6.936, 2.987, 21.73], [1.683, 3.311, 23.545], [8.161, 0.769, 17.451], [5.399, 4.326, 17.294], [7.754, 6.667, 15.131], [8.495, 7.278, 19.961], [8.686, 8.562, 23.547], [8.689, 1.447, 19.952], [5.184, 0.503, 23.49], [6.787, 7.773, 18.578], [-0.064, 8.243, 21.729], [3.2, 7.937, 17.97], [6.857, 5.713, 18.141], [8.683, 0.503, 23.494], [9.475, 9.854, 16.695], [8.686, 1.875, 22.019], [3.436, 9.71, 23.118], [10.197, 7.704, 19.074], [1.685, 8.564, 23.548], [5.23, 7.042, 19.852], [6.007, 9.752, 18.81], [6.937, 10.96, 21.534], [3.434, 8.237, 21.732], [-0.048, 2.975, 18.446], [0.079, 9.644, 18.679], [1.53, 6.907, 19.9], [6.925, 1.029, 19.108], [-0.065, 2.995, 21.727], [3.498, 2.56, 19.179], [8.445, 9.417, 15.09], [6.936, 8.237, 21.73], [8.682, 5.753, 23.491], [0.032, 1.073, 19.234], [8.655, 8.269, 17.67], [5.195, 6.376, 14.786], [5.185, 3.311, 23.544], [3.431, 5.71, 21.538], [0.258, 4.663, 19.533], [3.933, 2.966, 17.025], [6.933, 5.711, 21.536], [3.434, 2.988, 21.73], [5.183, 5.752, 23.494], [3.434, 4.459, 23.121], [8.687, 3.312, 23.547], [1.682, 1.876, 22.016], [4.867, 4.293, 19.333], [5.185, 8.562, 23.544], [6.935, 4.459, 23.119], [1.685, 5.754, 23.5], [5.199, 1.773, 19.899], [4.622, 1.843, 14.621], [6.585, 4.18, 15.595], [8.775, 3.888, 12.866], [1.822, 2.142, 16.613], [5.428, 10.682, 16.035], [0.54, 3.658, 15.971], [5.682, 8.04, 16.973], [8.858, 2.215, 14.053], [6.423, 5.274, 11.263], [1.476, 6.21, 15.395], [8.889, 2.859, 16.698], [6.287, 8.731, 14.9], [8.823, 4.254, 19.994], [3.477, 8.965, 15.576], [3.325, 7.004, 16.044], [6.902, 3.009, 18.231], [9.822, 7.473, 14.358], [10.203, 5.007, 13.848], [2.276, 4.002, 14.203]]}, "notes_on_the_results": {"known_limit": "Where our DFT code holds a lanthanide's 4f shell in the core, it uses pslibrary's PAW files with an added f projector. That projector was set by agreement with VASP, so a repeat in VASP isn't wholly independent. "}, "run_times": ["melt and quench of 2 cells with the learned potential PET-MAD, 64 runs (164 atoms): 2,202 to 6,378 s each on 4 vCPUs (AMD EPYC, Intel Xeon).", "r²SCAN relaxation in our DFT code, 128 runs (164 atoms): 132 to 704 s each on 16 vCPUs (AMD EPYC, Intel Xeon).", "HSE06 single point in our DFT code, 4 runs (164 atoms): 435 to 778 s each on 16 vCPUs (AMD EPYC)."]}